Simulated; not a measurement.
{"formula": "Ba3InSe4Br", "space_group": "I4/mcm", "property": "point defect", "of": {"defect": "interstitial H"}, "method": {"name": "r²SCAN+rVV10 supercell at one k-point, searched from several starting structures in PBEsol, corrected for its size, and set against HSE06's band edges", "program": "VASP 6.6.1, with our DFT code for the band edges and the permittivity, and pydefect 0.10.1 for the correction", "known_error": "Hydrogen's levels were 0.07 eV from measured ones on average in eight semiconductors, though in wide gaps it came out deep where a shallow state is also seen; formation energies were 0.5 eV off for Schottky and Frenkel pairs, nearly all in halides, and a like calculation of neutral oxygen vacancies was 0.8 eV off."}, "notes": ["Charges from +1 to −1 were calculated, in a supercell of 54 atoms whose images lie 9.7 Å apart. There, at one mean-value k-point, away from Γ, VASP relaxed eleven defect structures with PBEsol, and then, with r²SCAN+rVV10, the best at each charge that the defect held. A relaxation stops, often at its first step in the second functional, once it is predicted to gain under 4 meV more in the first or 8 meV in the second, and that gain is counted. One that runs out of steps may have up to 50 meV left. The size correction (after Kumagai and Oba) uses a static permittivity of 16 to 20 by axis.", "H₂ is taken as no richer than at 1000 K and 1 bar, and all else is at 0 K. Steam and hydrogen's other gaseous compounds are counted only as solids at 0 K, so in a crystal that hydrogen reduces easily the true formation energy is higher.", "Only its likeliest places were calculated, so a lower one may have been missed. Only the nearest neighbours are listed, so longer bonds may be left out. HSE06 often makes so wide a gap too narrow, by a few tenths of an eV or, in the widest, by over 2 eV, so levels may lie further from one edge or both than is given, and one just inside the true gap may be missed. The edges' error also passes into the formation energies of charged states, and of those with a shallow or localised carrier.", "The remaining notes are on the crystal's structure and ground state.", "The gap in r²SCAN+rVV10 is typically 20 to 30% too narrow, by our tests."], "values": {"host_band_gap_eV": 3.15, "stable_charges": [1, -1], "transition_levels": [{"charges": "+1/-1", "above_valence_band_eV": 1.96, "below_conduction_band_eV": 1.19}], "formation_energy_with_fermi_level_at_valence_band_top_eV": {"+1": 0.03, "0": 2.67, "-1": 3.96}, "formation_energy_with_fermi_level_in_mid_gap_eV": 1.61, "growth_for_these_energies": {"favours_the_defect": "most", "chemical_potentials_from_elements_at_0_K_eV": {"H": -0.71}, "in_equilibrium_with": ["H₂ gas at 1000 K and 1 bar"]}}, "structure": {"cell": {"a": 8.663, "c": 14.992}, "sites": [["Ba", "4a", 0, 0, 0.25], ["Ba", "8h", 0.1506, 0.6506, 0], ["In", "4b", 0, 0.5, 0.25], ["Se", "16l", 0.1614, 0.6614, 0.3578], ["Br", "4c", 0, 0, 0]], "relaxed_in": "r²SCAN+rVV10", "starting_structure": "a calculated one from the Open Quantum Materials Database"}, "ground_state": {"method": "r²SCAN+rVV10", "program": "our DFT code", "energy_above_hull_meV_per_atom": 0, "magnetic_order": "none"}, "notes_on_the_results": {"notes": ["Aligned by the mean electrostatic potential, HSE06's valence-band top lies 0.31 eV below r²SCAN+rVV10's, and its conduction-band bottom 0.20 eV above r²SCAN+rVV10's, whose gap is 2.64 eV with the supercell's settings. Unless it is said below, a deep level stays put while those edges move, so its depth changes by that edge's shift.", "The level (+1/−1) takes more than one electron at once (negative U), and there the charge 0 lies 0.68 eV higher.", "At a charge of +1, it has 2 Se at 1.71 to 1.82 Å. At a charge of −1, it has 1 In at 1.86 Å and 2 Ba at 2.62 Å, and one Se atom has moved 0.8 Å away from it."]}, "run_times": {"this_property": ["Our DFT code, r²SCAN single point, 2 runs (18 atoms): 13 s (16 k-points) and 21 s (75 k-points) on 4 vCPUs (AMD EPYC).", "Our DFT code, r²SCAN single point with band energies (18 atoms, 16 k-points, bands at 37 k-points): 15 s on 16 vCPUs (AMD EPYC).", "Our DFT code, r²SCAN single point with band energies, 2 runs (18 atoms, 16 k-points): 19 s (bands at 6 k-points) and 26 s (bands at 13 k-points) on 4 vCPUs (AMD EPYC).", "Our DFT code, HSE06 single point with band energies (18 atoms, 16 k-points, bands at 2 k-points): 2.0 min on 16 vCPUs (Intel Xeon).", "Our DFT code, r²SCAN single point with band energies (18 atoms, 32 k-points, bands at 4 k-points): 9 s on 4 vCPUs (AMD EPYC).", "Our DFT code, r²SCAN DFPT Γ-point phonons, permittivity and Born charges with their ground state (18 atoms, 32 k-points, further k-points of its own for the field's response): 92 s on 16 vCPUs (Intel Xeon).", "pydefect, finite-size charge corrections, 18 runs: 2 to 4 s each on 4 vCPUs (AMD EPYC), summing to 45 s.", "Its runs, timed or not, include those on the perfect crystal, and any on an element, but not those behind its hull of competing phases."]}}